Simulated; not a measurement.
{"formula": "Sr2SiSe2S2", "space_group": "P2_1/m", "property": "Seebeck coefficient against doping and temperature", "of": {"carriers": "holes"}, "method": {"name": "Boltzmann equation at a constant relaxation time, on HSE06's bands with spin–orbit coupling, as our own script fitted them to its levels and r²SCAN's", "program": "The DFT code and BoltzTraP2 26.3.1", "known_error": "In our only tests with gaps over 1 eV in r²SCAN, on three oxides and TiCoSb, whose gaps reach 2.2 eV, it fell short of all 14 measured coefficients, typically by a third."}, "notes": ["BoltzTraP2 interpolated the bands from 356 k-points that symmetry leaves distinct, and misses further points near the edges by about 1 meV.", "Each mass is that of one parabolic band with as many holes and the same conductivity or Seebeck coefficient.", "The values without an axis are for grains of all orientations side by side. In so low a symmetry the axes are the conductivity's principal ones, which are found anew at each doping and temperature.", "While one sign of carrier conducts, the coefficient depends on how the relaxation time changes with energy, and not on its length. The second set of values has scattering in proportion to the density of states, which in doped crystals missed measurements by more, nearly always falling short, and sometimes had the wrong sign.", "The highest power factor is sought among the dopings of 10¹⁷ to 10²¹ per cm³ that give the coefficient the carriers' own sign, and leave the Fermi level within 0.5 eV of the gap.", "Doping only moves the Fermi level in the static crystal's bands, which is crude at 10²¹ per cm³. Phonon drag and polarons are left out, and whether the crystal can be so doped or so heated isn't calculated.", "The remaining notes are on the crystal's structure and ground state.", "The gap in r²SCAN+rVV10 is typically 20 to 30% too narrow, by our tests."], "values": {"net_doping_per_cm3": [1e+18, 1e+19, 1e+20, 1e+21], "seebeck_coefficient_microvolt_per_K": {"300 K": [470, 276, 114, 32], "600 K": [575, 378, 194, 57], "900 K": [635, 438, 246, 82]}, "seebeck_coefficient_with_scattering_by_density_of_states_microvolt_per_K": {"300 K": [406, 214, 59, 1], "600 K": [500, 303, 120, 9], "900 K": [560, 362, 171, 25]}, "seebeck_coefficient_by_axis_microvolt_per_K": {"best conducting": {"300 K": [472, 278, 116, 45], "600 K": [583, 386, 204, 71], "900 K": [647, 449, 258, 91]}, "second": {"300 K": [468, 274, 110, -6], "600 K": [561, 364, 177, 6], "900 K": [610, 413, 218, 38]}, "third": {"300 K": [468, 274, 108, -8], "600 K": [558, 361, 172, 7], "900 K": [608, 411, 217, 57]}}, "conductivity_over_relaxation_time_1e18_per_ohm_m_s": {"300 K": [0.037, 0.37, 3.2, 18], "600 K": [0.03, 0.29, 2.7, 16], "900 K": [0.023, 0.23, 2.1, 14]}, "conductivity_over_relaxation_time_by_axis_1e18_per_ohm_m_s": {"best conducting": {"300 K": [0.072, 0.71, 6.3, 40], "600 K": [0.059, 0.58, 5.4, 37], "900 K": [0.047, 0.47, 4.5, 32]}, "second": {"300 K": [0.024, 0.24, 2.1, 8.3], "600 K": [0.018, 0.18, 1.6, 6.6], "900 K": [0.013, 0.13, 1.2, 5.4]}, "third": {"300 K": [0.016, 0.15, 1.3, 4.2], "600 K": [0.012, 0.11, 1.0, 3.6], "900 K": [0.008, 0.079, 0.71, 3.2]}}, "fermi_level_below_the_valence_band_top_eV": {"300 K": [-0.08, -0.01, 0.08, 0.27], "600 K": [-0.22, -0.1, 0.04, 0.25], "900 K": [-0.39, -0.21, -0.02, 0.23]}, "conductivity_mass_in_electron_masses": {"300 K": [0.75, 0.77, 0.87, 1.6], "600 K": [0.95, 0.96, 1.1, 1.8], "900 K": [1.2, 1.2, 1.3, 2.1]}, "seebeck_mass_in_electron_masses": {"300 K": [0.84, 0.84, 0.91, 1.1], "600 K": [0.94, 0.95, 0.99, 0.96], "900 K": [1.0, 1.0, 1.0, 0.95]}, "highest_power_factor_over_relaxation_time_1e10_W_per_m_K2_s": {"300 K": 4.2, "600 K": 11, "900 K": 15}, "doping_at_that_power_factor_per_cm3": {"300 K": 8e+19, "600 K": 2e+20, "900 K": 3e+20}, "seebeck_coefficient_at_that_power_factor_microvolt_per_K": {"300 K": 129, "600 K": 150, "900 K": 170}, "gap_of_these_bands_eV": 3.2}, "structure": {"cell": {"a": 6.773, "b": 6.647, "c": 8.355, "beta": 108.03}, "sites": [["Sr", "2e", 0.219, 0.25, 0.0514], ["Sr", "2e", 0.2517, 0.25, 0.5631], ["Si", "2e", 0.7838, 0.25, 0.2013], ["Se", "2e", 0.591, 0.25, 0.3802], ["Se", "2e", 0.6127, 0.25, 0.9221], ["S", "4f", 0.0112, 0.5011, 0.7425]], "relaxed_in": "r²SCAN+rVV10", "starting_structure": "a guess, made by putting other elements into another crystal's structure, and relaxing or resizing it with learned potentials"}, "ground_state": {"method": "r²SCAN+rVV10", "program": "dft", "energy_above_hull_meV_per_atom": 0, "magnetic_order": "none"}, "notes_on_the_results": {"notes": ["The bands are r²SCAN's, corrected by a fit to HSE06's own levels at 36 k-points. Near the edges the fit misses a point that is left out of it by about 2 meV, on average.", "The bands have a gap of 3.20 eV, against a gap of 2.72 eV in r²SCAN with spin–orbit coupling.", "Within 0.3 eV of their top, the valence bands have maxima at Γ (one valley)."]}, "run_times": {"this_property": ["r²SCAN single point (14 atoms, 24 k-points): 11 s on 4 vCPUs (AMD EPYC).", "r²SCAN single point (14 atoms, 120 k-points): 9 s on 16 vCPUs (AMD EPYC).", "r²SCAN single point with band energies (14 atoms, 24 k-points, bands at 76 k-points): 13 s on 16 vCPUs (AMD EPYC).", "r²SCAN single point with band energies (14 atoms, 24 k-points, bands at 23 k-points): 16 s on 4 vCPUs (AMD EPYC).", "r²SCAN+SOC single point with band energies, 7 runs (14 atoms, 24 k-points): from 13 s (bands at 6 k-points) to 60 s (bands at 92 k-points) on 16 vCPUs (AMD EPYC), summing to 4.4 min.", "Gaussian-process model of a hybrid's correction to the bands, 3 runs: 1 to 2 s each on 4 vCPUs (AMD EPYC), summing to 5 s.", "HSE06+SOC single point with band energies, 2 runs (14 atoms, 12 k-points, light settings): 1.9 min (bands at 12 k-points) and 2.8 min (bands at 18 k-points) on 16 vCPUs (AMD EPYC).", "BoltzTraP2, band interpolation and Boltzmann transport (14 atoms, 10 bands, 356 irreducible k-points): 5 s on 4 vCPUs (AMD EPYC).", "BoltzTraP2, band interpolation and search for valleys (14 atoms, 10 bands, 356 irreducible k-points): 3 s on 4 vCPUs (AMD EPYC).", "Together these used 2.6 vCPU-hours."]}}